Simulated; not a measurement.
{"formula": "Ba2YbBiO6", "space_group": "R-3", "property": "lattice thermal conductivity", "of": {"temperature_K": 600}, "method": {"name": "the phonons' Boltzmann equation with three-phonon, four-phonon and isotope scattering but none by spins, and wave-like tunnelling between branches, on forces from r²SCAN", "program": "The DFT code, phono3py 4.13 and FourPhonon 1.3, with our own scripts for the force constants", "known_error": "In our tests near 300 K, some in PBEsol, crystals that were too anharmonic for this method or had imaginary modes came out at 0.3 to 4 times the measured value."}, "notes": ["The crystal is taken as perfectly ordered, and any mixing of its elements on one kind of site, as in a solid solution, would usually lower the conductivity, and greatly if their masses differ widely.", "Wavevectors q are in the reciprocal axes of the conventional cell.", "The vibrations are calculated without spin–orbit coupling, which can shift them with such heavy atoms.", "The remaining notes are on the crystal's structure and ground state.", "r²SCAN binds trivalent Yb too weakly, by about 0.6 eV for each Yb atom beyond its usual error, and divalent YbCl₂ by 0.4, in our tests against measurement. It also puts Yb's filled 4f levels too high, which narrows the gap of a compound of divalent Yb or closes it.", "Beside the open 4f shell of trivalent Ce, Eu or Yb, the gap in r²SCAN usually opens at the 4f levels, and was 4 to 8 times too narrow in our tests on five oxides.", "With spin–orbit coupling a gap in r²SCAN is usually too narrow, so it needn't be nearer the real one than the gap without.", "r²SCAN can choose the wrong magnetic order, or give one to a crystal that really has none."], "caution": "Some of these results are doubtful; see the notes after them.", "structure": {"cell": {"a": 6.056, "c": 14.709}, "sites": [["Ba", "6c", 0, 0, 0.2504], ["Yb", "3a", 0, 0, 0], ["Bi", "3b", 0, 0, 0.5], ["O", "18f", 0.0079, 0.4654, 0.2486]], "relaxed_in": "r²SCAN", "starting_structure": "a calculated one from the Materials Project"}, "values": {"conductivity_W_per_m_K": null}, "ground_state": {"method": "r²SCAN", "program": "dft", "energy_above_hull_meV_per_atom": 0, "magnetic_order": "antiferromagnetic"}, "notes_on_the_results": {"notes": ["The conductivity isn't settled, since at 600 K the calculated widths of its phonons are on average 8.2% of their frequencies, and we trust this perturbation theory only up to 8%. Without four-phonon scattering, whose calculated rates are unsure once they are so high, the mean width would be 5.4%. The fitted force constants give no imaginary phonon.", "The solution itself came to 1.23 W/(m K), as a mean over directions. That and the figures below may be far off, and count as no values. In our tests, crystals that were too anharmonic mostly came out at 0.4 to 0.9 times their measured conductivities, but CuI at 4 times. The force constants were fitted to the forces in 70 randomly displaced supercells, with Born charges found by perturbation theory with PBEsol+U, on the crystal as relaxed in that, with a U of 5.4 eV on Yb.", "By direction, the solution came to 1.21 W/(m K) in the plane of a and b, and 1.26 along c.", "The forces are those of the antiferromagnetic state that was calculated, at 0 K. Its spins then have less symmetry than the crystal, so the fit averages the force constants over their domains, and misses the harmonic forces by 1.4%. Heat that the spins carry is left out, and so is their scattering of phonons. That scattering would lower the lattice's part, above all where the spins are disordered. In our test at 300 K, MnF₂, MnO and MnTe, and NiO and Fe₂O₃ with a U, came out at 0.7 to 1.4 times their measured conductivities, but Cr₂O₃ at 3.4 times.", "The heat capacity is 2.54 MJ/(m³ K). In displacements as large as classical thermal motion's, the cubic forces are 22% of the harmonic ones. The strongest bonds set that figure, which says little of a loosely held atom. Over all the modes, most of which carry little heat, the phonons' widths are on average 8.2% of their frequencies, and would be 5.4% without four-phonon scattering. Four-phonon collisions make 34% of the scattering of those that carry the heat.", "Half of the heat is carried by phonons below 88 cm⁻¹, and nine tenths below 261, in a spectrum that reaches 671 and whose widest gap runs from 377 to 504. Half is carried by free paths of over 1.6 nm, in modes that hold 5.3% of the heat capacity. Half is carried by phonons that are faster than 1.9 km/s, and half by those that live longer than 0.98 ps. These medians follow whichever modes still carry the heat, so more scattering can raise them.", "By frequency, in steps of 50 cm⁻¹ from zero, the shares of the heat are 25, 27, 24, 8, 5, 6 and 3%, with 3% above 350. By branch, counted from the lowest at each wavevector, the first 6 carry 17, 20, 9, 2, 2 and 1%, and the other 24 together 49%.", "These are the 8 modes with the largest shares of the heat on this mesh of 1,215 wavevectors, each with its number of equivalent wavevectors, its frequency, speed and lifetime, and their joint share: branch 3 at q = (1/9, 0, 1/5), ×6, 43 cm⁻¹, 5.0 km/s, 2.4 ps, 1.7%; branch 2 at q = (0, 1/9, 1/5), ×6, 23 cm⁻¹, 2.7 km/s, 7.8 ps, 1.6%; branch 3 at q = (0, 0, 1/5), ×2, 23 cm⁻¹, 5.0 km/s, 6.7 ps, 1.2%; branch 1 at q = (1/9, 0, 0), ×6, 18 cm⁻¹, 2.9 km/s, 3.8 ps, 1.1%; branch 1 at q = (0, 1/9, 1/5), ×6, 23 cm⁻¹, 2.8 km/s, 4.8 ps, 1.1%; branch 2 at q = (1/9, 0, 0), ×6, 20 cm⁻¹, 2.9 km/s, 3.1 ps, 1.0%; branch 3 at q = (1/9, 0, 0), ×6, 34 cm⁻¹, 4.7 km/s, 1.2 ps, 0.9%; branch 2 at q = (0, 1/9, 2/5), ×6, 32 cm⁻¹, 2.7 km/s, 5.6 ps, 0.9%. The modes nearest Γ also stand for the longer waves that the mesh misses, so their shares, and those of the lowest frequencies, depend on the mesh. The four-phonon rates are sampled at random, so the lifetime and share of a mode that is scattered mostly that way can be far off.", "It would be 40% higher without four-phonon scattering, the same with one isotope of each element, and 1% lower by relaxation times, which treat every collision as resisting the flow. Tunnelling between modes gives 38% of it, or 0.46 W/(m K), which is left out of the shares of the heat above. Our own correction for the longest sound waves, which phono3py's mesh samples poorly, gives 3% of the conductivity. In grains of 100 nm, whose walls scatter every phonon, it is 1.20 W/(m K), or 98% as much. That includes 0.46 W/(m K) of tunnelling, which was calculated again with the walls' scattering added to the modes' widths. Of the heat in those grains, tunnelling aside, half is carried below 96 cm⁻¹ and nine tenths below 264, and the lowest three branches carry 44%. With tunnelling, the conductivity within such a grain is 1.18 W/(m K) along a, 1.18 along b and 1.22 along c. Tunnelling isn't calculated again for the mean values without four-phonon scattering and with one isotope of each element, but is held at 0.46 W/(m K).", "By the fitted force constants, the lowest optical mode at Γ is 37 cm⁻¹, with 94% of its kinetic energy on O; and the lowest mode of the waves that double the cell, at q = (0, 1/2, 1), is 62 cm⁻¹, with 61% of its kinetic energy on Ba and 39% on O. Under 40 cm⁻¹ the fit can be off by tens of cm⁻¹, and can hide a weak instability. A mode can be low because its atoms are heavy, so these shares needn't show which atom is held most loosely.", "At 600 K its phonons are strongly damped. Heat then also shifts their frequencies, which is left out, and can change the value by a third or more.", "Its harmonic spectrum, by frozen waves, isn't settled, since shifts of the atoms by about 0.003 Å changed the energy or the moments by more than harmonic forces allow. So its stability isn't known, and the same may have spoilt the numbers here."]}, "run_times": {"this_property": ["Drawing of randomly displaced supercells: 2 s on 4 vCPUs (AMD EPYC).", "r²SCAN single point, 74 runs (spin-polarised): from 37 s (60 atoms, 6 k-points) to 4.2 min (100 atoms, 6 k-points) on 16 vCPUs (AMD EPYC), summing to 2.1 h.", "PBEsol+U single point, 4 runs (20 atoms, spin-polarised): from 22 s (18 k-points, light settings) to 4.2 min (36 k-points) on 4 vCPUs (AMD EPYC), summing to 6.4 min.", "PBEsol+U single point (20 atoms, 120 k-points, spin-polarised): 81 s on 16 vCPUs (AMD EPYC).", "PBEsol+U search for the lowest filling of the orbitals, 2 runs (20 atoms, 8 k-points, spin-polarised, light settings): 15 s to 3.0 min each on 4 vCPUs (AMD EPYC).", "PBEsol+U relaxation (20 atoms, 36 k-points, spin-polarised, 7 steps): 2.6 min on 16 vCPUs (AMD EPYC).", "PBEsol+U single point with band energies, 3 runs (20 atoms, 120 k-points, spin-polarised): from 56 s (bands at 15 k-points) to 70 s (bands at 131 k-points) on 16 vCPUs (AMD EPYC), summing to 3.2 min.", "PBEsol+U DFPT permittivity and Born charges with their ground state (20 atoms, 60 k-points, 144-point k-mesh for the field's response in a reduced basis, spin-polarised): 7.3 min on 16 vCPUs (AMD EPYC).", "phono3py and FourPhonon, phonon Boltzmann transport with three-phonon scattering and randomly sampled four-phonon processes, after a fit of force constants to given forces (10 atoms, 1,215 three-phonon q-points): 3.6 min on 16 vCPUs (AMD EPYC).", "Together these used 39 vCPU-hours."]}}